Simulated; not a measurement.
{"formula": "La2Y3Ag3", "space_group": "Immm", "property": "optical response and colour of a metal", "method": {"name": "r²SCAN", "program": "dft", "known_error": "In our tests on 21 metals, its reflectance near 633 nm missed the measured one by 4 percentage points in the median, but by 19 to 28 in copper, TiN and AuAl₂, and in an earlier test by 38 in VN."}, "notes": ["The spectrum is that of independent particles, without local fields or spin–orbit coupling. The free electrons' damping isn't calculated, but taken as 0.1 eV. The transitions between bands are smeared by 0.1 eV, and their lifetimes, which would smooth peaks and dips, are left out.", "A reflectance is a flat surface's at normal incidence, and the colour is that of its mirror reflection in daylight. They and ε are means over polarisations. The film is free-standing and has that mean ε, and the sunlight is AM1.5G. The sphere is far smaller than the wavelength, and a value for a range is a mean over photon energy.", "r²SCAN puts the filled d bands of Ag too high, so any transitions from them begin too low, in a true metal by some tenths of an eV. r²SCAN misplaces the f levels of La, so the transitions from or to them are unreliable.", "The lowest plasmon is taken as the first energy at which ε₁ rises through zero with an ε₂ under 2, or under 5 if that zero is sharp. The strongest peak of energy loss can lie far higher. Over 8 eV ε₁ often grazes zero, so the plasmon can be many eV wide, and another zero could have counted. Its energy hasn't been tested against measurement."], "structure": {"cell": {"a": 3.692, "b": 5.193, "c": 22.642}, "sites": [["La", "4i", 0, 0, 0.2255], ["Y", "2a", 0, 0, 0], ["Y", "4j", 0.5, 0, 0.3857], ["Ag", "2c", 0.5, 0.5, 0], ["Ag", "4j", 0.5, 0, 0.1067]], "relaxed_in": "r²SCAN", "starting_structure": "a calculated one from the Alexandria database"}, "values": {"unscreened_plasma_energy_of_free_electrons_eV": 3.29, "least_unscreened_plasma_energy_over_polarisations_eV": 2.68, "polarisation_of_plasmon_and_onset": "along a", "lowest_plasmon_eV": 11.12, "interband_onset_eV": null, "reflectance_percent": {"450 nm": 51, "550 nm": 60, "633 nm": 65, "650 nm": 65}, "permittivity_at_633_nm": {"ε1": -10, "ε2": 15}, "interband_ε2": {"0.5 eV": 74, "0.75 eV": 53, "1 eV": 38, "1.25 eV": 26, "1.5 eV": 22, "2 eV": 14, "3 eV": 7.4, "5 eV": 4.5}, "plasmonic_quality_−ε1/ε2_at_633_nm": 0.66, "colour_CIELAB": {"L*": 82, "a*": 2, "b*": 9, "C*": 9}, "sunlight_absorbed_by_an_opaque_piece_percent": 37, "daylight_through_a_10_nm_film_percent": 34, "width_of_hyperbolic_range_eV": 0.0, "absorption_of_a_small_sphere_in_water_um2_per_um3": {"400 to 700 nm": 26, "700 to 1350 nm": 5.3}, "mean_interband_ε2_from_800_to_2500_nm": 40}, "ground_state": {"method": "r²SCAN", "program": "dft", "energy_above_hull_meV_per_atom": 53, "magnetic_order": "none"}, "notes_on_the_results": {"notes": ["The free electrons' plasma energy is 3.29 eV (3.7 along a, 3.4 along b and 2.7 along c). The plasmon is given for light polarised along a, where the crystal conducts best. That polarisation's ε₁ first rises through zero at 5.13 eV, but with an ε₂ of 4.9 that is too damped to count as a plasmon. With such a loss a zero counts only if its width is under a fifth of its energy, and this one's width is more than that energy. The lowest zero that is sharp, or has little loss, is the plasmon at 11.12 eV.", "For light polarised along a, the ε₂ of the transitions between bands is already over 1 at 0.3 eV, the lowest energy that is looked at, so no onset is given. A clear window, in which it stays under 1 just above the plasmon, is looked for only where the plasmon lies under 5 eV.", "At 633 nm, depending on the polarisation, it reflects 68% along a, 66% along b and 62% along c, a contrast of 6 points.", "The absorption of a small sphere of it in water has no strong, clear peak between 0.5 and 5 eV, but rises to 85 μm² per μm³ by 5 eV. The sphere's plasmon needs ε₁ near −3.5 and a small ε₂.", "From 5.14 eV to 5.84 eV, ε₁ is negative for one polarisation and positive for another, and that is the widest of several such stretches. But to count as hyperbolic it has to be larger in size than ε₂ in both, and no such range is 0.05 eV wide. Within that stretch it comes nearest at 5.64 eV, where ε is −0.78 + 5.8i along a, −1.1 + 4.5i along b and 0.43 + 4.9i along c."]}, "run_times": {"this_property": ["r²SCAN single point with independent-particle optics (8 atoms, 336 k-points, 84-point k-mesh for the optics, 158 bands, k·p interpolation between the k-points): 1.9 min on 4 vCPUs (AMD EPYC)."]}}